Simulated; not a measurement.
{"formula": "Fe2C", "space_group": "Pbcn", "property": "relaxed structure and formation energy", "method": {"name": "r²SCAN", "program": "dft", "known_error": "On magnetic metals in our tests, it missed measured formation enthalpies by 0.08 eV per atom and volumes by 2% on average. Its competing phases and elements may have used any of our builds. Put on one zero, their energies agreed within 0.13 meV per atom in nine of ten, but about one magnetic run in fifty ended in another state."}, "notes": ["A learned potential took the relaxation's first steps, and DFT finished it. No distortion of lower symmetry was looked for, except any that an order of spins or orbitals brings, so the crystal may be unstable against one.", "The hull is built from a list of measured and predicted phases of these elements, in the same method. Most of those were relaxed by a learned potential and then loosely by DFT, which in a few left the potential's cell as it was.", "In our tests the cohesive energies of 22 transition metals missed by 0.4 eV per atom on average, and a compound carries its elements' errors in proportion.", "The states at the Fermi level are averaged over about 0.1 eV.", "r²SCAN puts the magnetic metals Cr, Fe and Co too low in energy beside many of their compounds, so one that has been made can seem unstable, most of all where that element is among its competing phases. In our tests, the formation energies of CoSb, Co₂P, Zr₂Co, HfCo₂, FeGe, FeSi and Cr₃Si lay about 0.1 to 0.2 eV per atom above measured ones, but those of Pt's alloys with Cr or Fe (CrPt₃, FePt, FePt₃ and Fe₃Pt) lay about as far below.", "r²SCAN can give a metal moments that are too large, or that the real one lacks, and can choose the wrong order."], "structure": {"cell": {"a": 4.208, "b": 5.544, "c": 4.876}, "sites": [["Fe", "8d", 0.253, 0.1162, 0.0786], ["C", "4c", 0, 0.8661, 0.25]], "relaxed_in": "r²SCAN", "before_relaxation": {"source": "a calculated one from the Alexandria database", "space_group": "Pbcn", "cell": {"a": 4.3, "b": 5.484, "c": 4.853}, "sites": [["Fe", "8d", 0.2481, 0.1167, 0.0796], ["C", "4c", 0, 0.8638, 0.25]]}}, "values": {"formation_energy_eV_per_atom": 0.197, "energy_above_hull_meV_per_atom": 197, "cohesive_energy_eV_per_atom": 5.45, "band_gap_eV": 0.0, "states_at_fermi_level_per_eV_per_atom": 0.6, "unenhanced_sommerfeld_coefficient_mJ_per_K2_per_mol_of_atoms": 1.4, "density_g_per_cm3": 7.22, "volume_Å3_per_atom": 9.48, "magnetic_order": "ferromagnetic", "kind_of_order_is_decided_in_this_method": true, "net_moment_μB_per_formula_unit": 3.92, "dimensions_of_bonding": 3, "is_polar": false, "nearest_neighbours_Å": {"Fe–C": 1.92}, "neighbours": {"Fe": "3 C (1 at 1.92, 1 at 1.93 and 1 at 1.94 Å) and 12 Fe at 2.56 to 2.85 Å", "C": "6 Fe (2 at 1.92, 2 at 1.93 and 2 at 1.94 Å) [CFe₆ octahedron, angles 85 to 96°]"}, "lowest_mixture_of_other_formulas": [{"formula": "Fe", "share_of_atoms": 0.667}, {"formula": "C", "share_of_atoms": 0.333}], "energy_above_that_mixture_meV_per_atom": 197}, "measured": ["Measured on Fe2C (phase not stated): density 7.16 g/cm³ (X-ray density).", "Measured on Fe2C (phase not stated): formation enthalpy 4.93 kcal/mol, or 0.0713 eV/atom (298 K).", "Measured on Fe2C (phase not stated): formation enthalpy 20.6 kJ/mol (298 K).", "Measured on Fe2C (χ, C2/c): saturation moment per atom 1.17 μB.", "Measured on Fe2C (ε): saturation moment per atom 1.15 μB."], "notes_on_the_results": {"notes": ["Through its 3 C, Fe shares an edge with 1 Fe, and corners with 13 Fe (Fe–C–Fe 88 to 179°).", "The formation energy is relative to ferromagnetic bcc Fe and graphite.", "Another structure of this formula, one from the Materials Project in space group Pnnm, lies 3 meV per atom above the crystal, which counts as a tie, and has nearly the same volume."]}, "run_times": {"relaxation_and_ground_state": ["The learned potential PET-OMat, first guess at the structure, which DFT may not use (12 atoms): 18 s on 4 vCPUs (AMD EPYC).", "r²SCAN single point, 11 runs (12 atoms): from 11 s (72 k-points, spin-polarised) to 52 s (384 k-points, spin-polarised, light settings) on 4 vCPUs (Intel Xeon), summing to 5.2 min.", "r²SCAN single point, 14 runs (spin-polarised): from 5 s (12 atoms, 384 k-points, light settings) to 48 s (24 atoms, 420 k-points) on 16 vCPUs, summing to 4.4 min.", "r²SCAN relaxation, 8 runs (spin-polarised): from 10 s (12 atoms, 336 k-points, 7 steps) to 47 s (24 atoms, 180 k-points, 9 steps) on 16 vCPUs, summing to 3.7 min.", "r²SCAN single point with band energies (12 atoms, 840 k-points, bands at 320 k-points, spin-polarised): 31 s on 16 vCPUs (Intel Xeon).", "Together these used 2.7 vCPU-hours."]}}